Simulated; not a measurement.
{"formula": "Pb2ScTaO6", "space_group": "Fm-3m", "property": "phonon spectrum", "method": {"name": "harmonic phonons by finite displacements in r²SCAN", "program": "Our DFT code for the forces and phonopy 4.13 for the interpolation, with our own scripts for the force constants and sums", "known_error": "In our tests of r²SCAN, 11 of 136 crystals with a measured structure had an imaginary mode, and in 7 crystals whose lowest mode was at 20i to 73i cm⁻¹, VASP's lay within 9 cm⁻¹ of it."}, "notes": ["The force constants are from frozen waves at 6 distinct wavevectors, on a superlattice that is at least 16 Å across.", "The LO–TO splitting is from Born charges and ε∞ found by perturbation theory in our DFT code with r²SCAN.", "The zone's boundary is listed only where a wave doubles the cell.", "The dispersion's lines are in the reciprocal axes of the conventional cell, and run from Γ up to the wave that doubles the primitive cell. A point with * is interpolated, which is least sure for the lowest branches, and can make a real mode imaginary. At ζ = 0 the longitudinal modes have their shift for that direction.", "A negative frequency is an imaginary one.", "The vibrations are calculated without spin–orbit coupling, which can shift them with such heavy atoms.", "The remaining notes are on the crystal's structure and ground state.", "A real form can lie above another if it is made at high pressure or temperature. DFT can also misrank two forms, as r²SCAN puts rutile above anatase, and hcp Co above bcc.", "In a wide-gap oxide of Ti, V, Nb, Ta, Mo or W, the gap in r²SCAN is typically 0 to 15% below the measured edge of absorption, by our tests.", "With spin–orbit coupling a gap in r²SCAN is usually too narrow, so it needn't be nearer the real one than the gap without."], "caution": "Some of these results are doubtful; see the notes after them.", "structure": {"cell": {"a": 8.132}, "sites": [["Pb", "8c", 0.25, 0.25, 0.25], ["Sc", "4a", 0, 0, 0], ["Ta", "4b", 0.5, 0.5, 0.5], ["O", "24e", 0.2563, 0, 0]], "relaxed_in": "r²SCAN", "starting_structure": "a calculated one from the Materials Project"}, "values": {"has_imaginary_modes": true, "most_imaginary_frequency_cm-1": -151, "most_imaginary_at": "Γ", "highest_frequency_cm-1": 855, "optical_frequencies_at_gamma_cm-1": [-151, -151, -151, -104, -104, -104, -16, -16, -16, 172, 172, 172, 180, 180, 180, 325, 325, 325, 350, 350, 350, 562, 562, 562, 594, 594, 855], "frequencies_at_zone_boundary_cm-1": {"X": [-140, -60, -60, -39, -39, 18, 92, 92, 102, 118, 174, 174, 206, 206, 208, 208, 209, 246, 302, 302, 344, 344, 412, 432, 547, 551, 551, 603, 751, 829], "L": [-64, -64, -62, -62, 18, 51, 54, 78, 78, 84, 84, 102, 166, 206, 206, 264, 264, 286, 293, 293, 327, 327, 380, 418, 556, 556, 606, 606, 758, 829]}, "dispersion_cm-1": {"(ζ, 0, 0)": {"ζ = 0": [-151, -151, -151, -104, -104, -16, -16, -16, 0, 0, 0, 90, 172, 172, 172, 180, 180, 313, 325, 325, 350, 350, 350, 396, 562, 562, 594, 594, 698, 855], "ζ = 1/2": [-145, -70, -70, -63, -63, 18, 55, 55, 63, 63, 81, 144, 186, 186, 193, 205, 205, 263, 316, 316, 345, 345, 384, 413, 557, 557, 579, 599, 730, 843], "ζ = 1": [-140, -60, -60, -39, -39, 18, 92, 92, 102, 118, 174, 174, 206, 206, 208, 208, 209, 246, 302, 302, 344, 344, 412, 432, 547, 551, 551, 603, 751, 829]}, "(ζ, ζ, 0)": {"ζ = 0": [-151, -151, -151, -104, -104, -16, -16, -16, 0, 0, 0, 90, 172, 172, 172, 180, 180, 313, 325, 325, 350, 350, 350, 396, 562, 562, 594, 594, 698, 855], "ζ = 1/2": [-85, -57, -52, -42, -24, -22, 58, 69, 76, 89, 103, 151, 153, 217, 218, 225, 226, 291, 304, 311, 316, 329, 402, 412, 553, 555, 590, 607, 751, 831], "ζ = 1": [-140, -60, -60, -39, -39, 18, 92, 92, 102, 118, 174, 174, 206, 206, 208, 208, 209, 246, 302, 302, 344, 344, 412, 432, 547, 551, 551, 603, 751, 829]}, "(ζ, ζ, ζ)": {"ζ = 0": [-151, -151, -151, -104, -104, -16, -16, -16, 0, 0, 0, 90, 172, 172, 172, 180, 180, 313, 325, 325, 350, 350, 350, 396, 562, 562, 594, 594, 698, 855], "ζ = 1/4*": [-117, -105, -105, -77, -77, -18, -18, -9, 61, 61, 63, 119, 153, 189, 189, 221, 221, 303, 311, 311, 342, 342, 366, 408, 561, 561, 597, 597, 721, 846], "ζ = 1/2": [-64, -64, -62, -62, 18, 51, 54, 78, 78, 84, 84, 102, 166, 206, 206, 264, 264, 286, 293, 293, 327, 327, 380, 418, 556, 556, 606, 606, 758, 829]}}, "density_of_states": {"bin_width_cm-1": 50, "percent_of_modes": [3, 9, 8, 7, 10, 4, 13, 2, 5, 0, 1, 9, 3, 0, 1, 2, 3, 0], "percent_imaginary": 19.0}, "mean_frequency_cm-1": null, "zero_point_energy_meV_per_atom": null, "vibrational_entropy_J_per_K_mol_atoms": null, "isochoric_heat_capacity_J_per_K_mol_atoms": null}, "measured": ["The measured heat capacity is 21.35 J/(K·mol of atoms), without the ferroelectric transition's latent heat, near room temperature, from cooling curves by infrared camera (Lhéritier et al., Journal of the European Ceramic Society, 2021).", "The measured highest Raman-active phonon that isn't an LO mode is 830 cm⁻¹, by Raman scattering, on a single crystal (quoted by Spencer, thesis, 2016).", "A measured heat capacity is at constant pressure, and so tends to lie above one at constant volume. It also includes any share of the spins and of the conduction electrons.", "A measured frequency includes anharmonicity, which a harmonic one leaves out, and a mode that the measurement doesn't see can lie higher.", "Measured: highest zone-centre phonon 823 cm⁻¹ (single crystal, Raman scattering)."], "ground_state": {"method": "r²SCAN", "program": "our DFT code", "energy_above_hull_meV_per_atom": 37, "magnetic_order": "none"}, "notes_on_the_results": {"notes": ["There are imaginary modes at 6 of the 6 wavevectors that were calculated. The lowest calculated mode is 151i cm⁻¹ at Γ. It has 100% of its kinetic energy on O. O moves furthest. So the crystal would distort at 0 K, unless zero-point motion prevents it. Heat can make such a structure stable, which harmonic phonons can't show.", "The optical frequencies at Γ are without the shift of the longitudinal modes, which takes none above the highest.", "The sums over the modes don't count as values, since they need every mode to be real. With every imaginary mode, which is 19.0% of all, taken as a real one of the same size, the sums over the zone give a mean frequency of 273 cm⁻¹, a zero-point energy of 50.7 meV per atom, and at 298 K an entropy of 31.0 and a heat capacity of 20.7 J/(K·mol of atoms). The lowest gap in the spectrum runs from 432 to 547 cm⁻¹.", "The remaining notes are on the crystal's structure and ground state.", "Another structure of this formula, one from our own calculations in space group R3, lies 25 meV per atom below the crystal."]}, "run_times": {"this_property": ["Our DFT code, r²SCAN single point, 5 runs (10 atoms, 128 k-points): 6 to 17 s each on 4 vCPUs (AMD EPYC), summing to 71 s.", "Our DFT code, r²SCAN single point, 20 runs: from 7 s (20 atoms, 64 k-points) to 28 s (40 atoms, 32 k-points) on 16 vCPUs (AMD EPYC), summing to 6.5 min.", "Our DFT code, r²SCAN DFPT permittivity and Born charges with their ground state (10 atoms, 4×4×4 k-mesh, further k-points of its own for the field's response): 16 s on 4 vCPUs (AMD EPYC).", "phonopy, phonon spectrum and thermal properties from given force constants (10 atoms): 2 s on 4 vCPUs (Intel Xeon).", "phonopy, phonon density of states from given force constants (10 atoms): 2 s on 4 vCPUs (Intel Xeon).", "phonopy, phonon dispersion from given force constants (10 atoms): 1 s on 4 vCPUs (Intel Xeon).", "Together these used 1.8 vCPU-hours."]}}